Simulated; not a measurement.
{"formula": "LaFe2P2", "space_group": "I4/mmm", "property": "phonon spectrum", "method": {"name": "harmonic phonons by finite displacements in r²SCAN", "program": "The DFT code for the forces and phonopy 4.13 for the interpolation, with our own scripts for the force constants and sums", "known_error": "In our tests on crystals that r²SCAN makes magnetic metals, the highest optical frequency at Γ, without any longitudinal shift, was typically 4% from the measured one and at worst 19% (12 crystals), but it gave a stable ferromagnet (hcp Co) a large imaginary mode in two programs."}, "notes": ["The force constants are from frozen waves at 8 distinct wavevectors, on a superlattice that is at least 10 Å across.", "Its magnetic state has less symmetry than its space group, as has any distortion that comes with it, which can split modes, and where it makes two kinds of one named point, the softer is listed.", "The electrons are smeared by 0.15 eV, which weakens any anomaly that comes from the Fermi surface.", "The sums over the modes are given whether or not the crystal survives to each temperature, and leave out anharmonicity, thermal expansion, the electrons' part and the spins' part.", "The k-points can move a metal's low modes far: in our tests a denser mesh raised one by half in one metal, and made a large imaginary one real in another.", "An instability that the Fermi surface causes between the calculated wavevectors could be missed, as could a weak one to a uniform strain.", "The Debye temperature is that of a Debye spectrum with the same mean frequency, and can lie far from the usual one, which rests on the sound waves.", "The dispersion's lines are in the reciprocal axes of the conventional cell, and run from Γ up to the wave that doubles the primitive cell. A point with * is interpolated, which is least sure for the lowest branches, and can make a real mode imaginary. The moments make some equivalent directions unlike. Each line is only one of those, and its indices don't say which.", "Wavevectors q are in the reciprocal axes of the conventional cell.", "The remaining notes are on the crystal's structure and ground state.", "r²SCAN puts the magnetic metals Cr, Fe and Co too low in energy beside many of their compounds, so one that has been made can seem unstable, most of all where that element is among its competing phases.", "In square sheets of Fe in tetrahedra, r²SCAN gives moments that are too large, and often a gap. Real crystals with such sheets are mostly metals, with smaller moments or, as in FeSe and LiFeAs, no magnetic order.", "r²SCAN can give a metal moments that are too large, or that the real one lacks, and can choose the wrong order."], "caution": "The crystal's structure or ground state is in some doubt; see the notes after the results.", "values": {"has_imaginary_modes": false, "highest_frequency_cm-1": 374, "optical_frequencies_at_gamma_cm-1": [108, 117, 123, 134, 202, 227, 301, 324, 325, 351, 354, 360], "frequencies_at_zone_boundary_cm-1": {"q = (0, 0, 1)": [70, 75, 79, 84, 94, 118, 141, 207, 233, 249, 324, 353, 355, 355, 356], "q = (1/2, 0, 1/2)": [83, 90, 109, 125, 139, 143, 148, 209, 215, 304, 313, 341, 342, 353, 355], "q = (1/2, 1/2, 0)": [90, 97, 120, 127, 130, 145, 188, 221, 223, 313, 322, 341, 349, 359, 364]}, "dispersion_cm-1": {"(ζ, 0, 0)": {"ζ = 0": [0, 0, 0, 108, 117, 123, 134, 202, 227, 301, 324, 325, 351, 354, 360], "ζ = 1/4*": [58, 63, 103, 114, 123, 131, 144, 206, 217, 289, 325, 338, 342, 351, 364], "ζ = 1/2*": [84, 90, 113, 116, 140, 145, 150, 209, 214, 300, 319, 335, 346, 350, 357], "ζ = 3/4*": [76, 86, 90, 106, 120, 128, 153, 214, 218, 258, 329, 342, 354, 355, 356], "ζ = 1": [70, 75, 79, 84, 94, 118, 141, 207, 233, 249, 324, 353, 355, 355, 356]}, "(ζ, ζ, 0)": {"ζ = 0": [0, 0, 0, 108, 117, 123, 134, 202, 227, 301, 324, 325, 351, 354, 360], "ζ = 1/8*": [36, 48, 74, 116, 120, 125, 141, 206, 222, 295, 322, 328, 346, 353, 365], "ζ = 1/4*": [64, 91, 104, 106, 128, 144, 177, 208, 216, 292, 322, 330, 338, 357, 370], "ζ = 3/8*": [81, 99, 120, 121, 132, 139, 194, 211, 223, 309, 316, 330, 352, 356, 368], "ζ = 1/2": [90, 97, 120, 127, 130, 145, 188, 221, 223, 313, 322, 341, 349, 359, 364]}, "(0, 0, ζ)": {"ζ = 0": [0, 0, 0, 108, 117, 123, 134, 202, 227, 301, 324, 325, 351, 354, 360], "ζ = 1/4*": [20, 22, 31, 105, 115, 123, 135, 203, 228, 290, 325, 332, 351, 354, 359], "ζ = 1/2*": [39, 44, 60, 98, 107, 122, 138, 205, 230, 272, 324, 343, 352, 355, 358], "ζ = 3/4*": [57, 64, 83, 87, 96, 120, 140, 206, 233, 256, 324, 350, 353, 356, 356], "ζ = 1": [70, 75, 79, 84, 94, 118, 141, 207, 233, 249, 324, 353, 355, 355, 356]}}, "density_of_states": {"bin_width_cm-1": 20, "percent_of_modes": [0, 0, 1, 4, 10, 10, 11, 7, 2, 2, 11, 2, 0, 2, 3, 4, 9, 17, 5]}, "mean_frequency_cm-1": 217, "mean_frequency_by_element_cm-1": {"La": 101, "Fe": 212, "P": 280}, "debye_temperature_of_the_mean_frequency_K": 416, "widest_gap_cm-1": 16, "branch_groups": [{"branches": 9, "range_cm-1": [0, 233], "kinetic_energy_percent": {"Fe": 48, "La": 33, "P": 19}}, {"branches": 6, "range_cm-1": [249, 374], "kinetic_energy_percent": {"P": 72, "Fe": 28}}], "zero_point_energy_meV_per_atom": 40.3, "vibrational_free_energy_meV_per_atom": {"50 K": 40, "100 K": 37, "200 K": 22, "298 K": -3, "600 K": -121, "1000 K": -336}, "vibrational_entropy_J_per_K_mol_atoms": {"50 K": 2.4, "100 K": 8.6, "200 K": 20.1, "298 K": 28.6, "600 K": 45.1, "1000 K": 57.6}, "isochoric_heat_capacity_J_per_K_mol_atoms": {"50 K": 5.5, "100 K": 12.7, "200 K": 20.0, "298 K": 22.4, "600 K": 24.3, "1000 K": 24.7}, "isochoric_specific_heat_at_298_K_J_per_g_K": 0.359, "mean_on_site_force_constant_N_per_m": {"La": 89, "Fe": 176, "P": 157}, "rms_displacement_along_one_axis_at_298_K_Å": {"La": 0.08, "Fe": 0.078, "P": 0.081}, "rms_displacement_along_one_axis_at_0_K_Å": {"La": 0.036, "Fe": 0.042, "P": 0.049}, "rms_displacement_by_axis_at_298_K_Å": {"La": {"c": 0.086, "perpendicular to c": 0.078}, "Fe": {"c": 0.09, "perpendicular to c": 0.072}, "P": {"c": 0.087, "perpendicular to c": 0.078}}}, "structure": {"cell": {"a": 3.807, "c": 11.661}, "sites": [["La", "2a", 0, 0, 0], ["Fe", "4d", 0, 0.5, 0.25], ["P", "4e", 0, 0, 0.3578]], "relaxed_in": "r²SCAN", "starting_structure": "a calculated one from the Materials Project"}, "ground_state": {"method": "r²SCAN", "program": "dft", "energy_above_hull_meV_per_atom": 7, "magnetic_order": "antiferromagnetic"}, "notes_on_the_results": {"notes": ["The zone's boundary is listed only where a wave doubles the cell. The softest mode there has 93% of its kinetic energy on La, and moves the atoms mostly perpendicular to c. La moves furthest.", "The forces are those of its calculated antiferromagnetic order at 0 K.", "The remaining notes are on the crystal's structure and ground state.", "In its magnetic order, a distortion strains the crystal by up to 1.5%, which is averaged out in the structure that is given."]}, "run_times": {"this_property": ["r²SCAN single point, 36 runs (spin-polarised): from 26 s (10 atoms, 720 k-points) to 6.8 min (20 atoms, 360 k-points) on 16 vCPUs (Intel Xeon), summing to 2.4 h.", "phonopy, phonon spectrum and thermal properties from given force constants (5 atoms): 1 s on 4 vCPUs (Intel Xeon).", "phonopy, phonon density of states from given force constants (5 atoms): 1 s on 4 vCPUs (AMD EPYC).", "phonopy, phonon dispersion from given force constants (5 atoms): 1 s on 4 vCPUs (AMD EPYC).", "Together these used 38 vCPU-hours."]}}